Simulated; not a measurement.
{"formula": "Pd5PtIn6", "space_group": "Cmmm", "property": "optical response and colour of a metal", "method": {"name": "r²SCAN", "program": "dft", "known_error": "In our tests on 21 metals, its reflectance near 633 nm missed the measured one by 4 percentage points in the median, but by 19 to 28 in copper, TiN and AuAl₂, and in an earlier test by 38 in VN."}, "notes": ["The spectrum is that of independent particles, without local fields or spin–orbit coupling. The free electrons' damping isn't calculated, but taken as 0.1 eV. The transitions between bands are smeared by 0.1 eV, and their lifetimes, which would smooth peaks and dips, are left out.", "A reflectance is a flat surface's at normal incidence, and the colour is that of its mirror reflection in daylight. They and ε are means over polarisations. The film is free-standing and has that mean ε, and the sunlight is AM1.5G. The sphere is far smaller than the wavelength, and a value for a range is a mean over photon energy.", "The lowest plasmon is taken as the first energy at which ε₁ rises through zero with an ε₂ under 2, or under 5 if that zero is sharp. The strongest peak of energy loss can lie far higher. Over 8 eV ε₁ often grazes zero, so the plasmon can be many eV wide, and another zero could have counted. Its energy hasn't been tested against measurement."], "values": {"unscreened_plasma_energy_of_free_electrons_eV": 7.17, "least_unscreened_plasma_energy_over_polarisations_eV": 6.96, "polarisation_of_plasmon_and_onset": "none, as they are those of the mean ε", "lowest_plasmon_eV": 11.54, "interband_onset_eV": null, "reflectance_percent": {"450 nm": 43, "550 nm": 44, "633 nm": 49, "650 nm": 54}, "permittivity_at_633_nm": {"ε1": -3.2, "ε2": 6.4}, "interband_ε2": {"0.5 eV": 24, "0.75 eV": 6.5, "1 eV": 3.2, "1.25 eV": 2.7, "1.5 eV": 3.0, "2 eV": 6.3, "3 eV": 9.0, "5 eV": 7.1}, "plasmonic_quality_−ε1/ε2_at_633_nm": 0.49, "colour_CIELAB": {"L*": 72, "a*": 2, "b*": 1, "C*": 2}, "sunlight_absorbed_by_an_opaque_piece_percent": 30, "daylight_through_a_10_nm_film_percent": 44, "width_of_hyperbolic_range_eV": 0.0, "absorption_of_a_small_sphere_in_water_um2_per_um3": {"400 to 700 nm": 28, "700 to 1350 nm": 4.0}, "mean_interband_ε2_from_800_to_2500_nm": 5.6}, "structure": {"cell": {"a": 4.63, "b": 13.896, "c": 6.524}, "sites": [["Pd", "2a", 0, 0, 0], ["Pd", "4i", 0, 0.3345, 0], ["Pd", "4j", 0, 0.329, 0.5], ["Pt", "2d", 0, 0, 0.5], ["In", "4l", 0, 0.5, 0.2518], ["In", "8n", 0, 0.1662, 0.249]], "relaxed_in": "r²SCAN", "starting_structure": "a calculated one from the Alexandria database"}, "ground_state": {"method": "r²SCAN", "program": "dft", "energy_above_hull_meV_per_atom": 31, "magnetic_order": "none"}, "notes_on_the_results": {"notes": ["The free electrons' plasma energy is 7.17 eV (7.5 along a, 7.1 along b and 7.0 along c). The mean ε₁ first rises through zero at 3.80 eV, but with an ε₂ of 6.5 that is too damped to count as a plasmon. The lowest zero that is sharp, or has little loss, is the plasmon at 11.54 eV.", "Up to 8 eV, the mean ε₂ of the transitions between bands has local peaks of 9.4 at 2.8 eV and 9.0 at 5.6 eV. It is already over 1 at 0.3 eV, the lowest energy that is looked at, so no onset is given. A clear window, in which it stays under 1 just above the plasmon, is looked for only where the plasmon lies under 5 eV.", "Between 0.5 and 5 eV, a small sphere of it in water absorbs with its most prominent peak at 1.89 eV, where its cross-section for each volume is 35 μm² per μm³ and ε is −4.7 + 5.4i for the polarisation that absorbs most. By 5 eV that cross-section has risen further, to 54. The sphere's plasmon needs ε₁ near −3.5 and a small ε₂."]}, "run_times": {"this_property": ["r²SCAN single point with independent-particle optics (12 atoms, 320 k-points, 80-point k-mesh for the optics, 188 bands, k·p interpolation between the k-points): 3.1 min on 4 vCPUs (AMD EPYC)."]}}